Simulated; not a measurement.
{"formula": "VMoPd3", "space_group": "C2/m", "property": "magnetic ground state among collinear orders", "method": {"name": "r²SCAN", "program": "dft", "known_error": "On metals of V to Ni other than oxides and halides in our tests, it told rightly whether a magnet has a net moment or is an antiferromagnet in 82 of 96, made strong magnets' net moments 14% too large on average, and gave moments to 13 of 22 that have no magnetic order. Its competing phases and elements may have used any of our builds. Put on one zero, their energies agreed within 0.13 meV per atom in nine of ten, but about one magnetic run in fifty ended in another state."}, "notes": ["The moments are spins alone, and a site's is that within a sphere whose radius is about 0.4 of its atom's shortest bond.", "Plain r²SCAN's moments in the antiferromagnetic metals that we tested were about right where the measured ones are large, but 1 to 2 μB too high where those are about 2 μB or less. Plain r²SCAN also gives moments, small or large, to many metals that have no magnetic order."], "caution": "Some of these results are doubtful; see the notes after them.", "structure": {"cell": {"a": 14.177, "b": 3.835, "c": 5.563, "beta": 102.27}, "sites": [["V", "4i", 0.1019, 0, 0.0475], ["Mo", "4i", 0.2976, 0, 0.6324], ["Pd", "4i", 0.1022, 0, 0.5519], ["Pd", "4i", 0.2994, 0, 0.1431], ["Pd", "4i", 0.4969, 0, 0.7584]], "relaxed_in": "r²SCAN", "starting_structure": "a calculated one from the Alexandria database"}, "values": {"magnetic_order": "antiferromagnetic", "kind_of_order_is_decided_in_this_method": true, "net_moment_μB_per_formula_unit": 0.0, "site_moments_μB": {"V": [1.72, -1.72], "Mo": [0.15, -0.15]}, "list_of_orders": [{"order": "the ground state's order (spins opposed in none of the V–V pairs at 2.80 Å, all at 3.85 Å, 3/4 at 4.77 Å and none at 5.54 Å)", "energy_meV_per_magnetic_atom": -42}, {"order": "spins opposed in none of the V–V pairs at 2.80 Å, all at 3.85 Å, 3/4 at 4.77 Å and all at 5.54 Å", "energy_meV_per_magnetic_atom": -23}, {"order": "spins opposed in none of the V–V pairs at 2.80 Å, none at 3.85 Å, half at 4.77 Å and all at 5.54 Å", "energy_meV_per_magnetic_atom": -5.6}, {"order": "parallel spins", "energy_meV_per_magnetic_atom": 0}, {"order": "spins opposed in all of the V–V pairs at 2.80 Å, none at 3.85 Å, half at 4.77 Å and none at 5.54 Å", "energy_meV_per_magnetic_atom": 21}]}, "ground_state": {"method": "r²SCAN", "program": "dft", "energy_above_hull_meV_per_atom": 100}, "notes_on_the_results": {"notes": ["By their coarse meshes of k-points, the list's energies can be several meV off.", "Spins are parallel out to 2.82 Å, and opposed in all of the V–V pairs at 3.83 Å and in half at 4.75 Å.", "This is the lowest state found from 13 collinear starts. The list's distances and energies, per V, are from rougher runs with fewer k-points, on the structure relaxed from parallel spins. With the two compared states relaxed and with the full k-points, this state lies 46 meV per V below parallel spins. The list leaves out further states, from +18.6 up."]}}